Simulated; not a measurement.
{"fragment": "Al(N(CH3)2)3", "formula": "AlC6H18N3", "covered_by": "Cl*, 10 in the cell, or 6.1 a nm²", "face": "NiAl(110)", "about": "Part of a network of reactions for the thermal atomic layer deposition of NiAl on itself. The slab was cut from the crystal at rev-vdW-DF2's lattice (a = 2.881 Å), and is 6.2 Å thick, with its lowest 50% of atoms held and Al and Ni outermost. In rev-vdW-DF2 it had the lowest surface energy of 8 endings of 5 low-index faces that aren't polar, each in its smallest cell, at chemical potentials midway between those of the film's equilibria with its two neighbouring solids. In rev-vdW-DF2's tests of this slab with Cl, CO and an adatom, a finer k-mesh than the energies' moved an energy of adsorption by up to 0.02 eV (1.2%), a wider cell (where the site was the same) by 0.01 eV (1.1%), and more held layers by 0.04 eV (2.9%), where the percentages are of those energies' mean size.", "method": "Plane-wave PAW DFT in our DFT code. rev-vdW-DF2 made the structures and vibrations, from starts that learned potentials proposed, and r²SCAN+rVV10, optB88-vdW and RPBE are single points on those structures. optB88-vdW is close kin to rev-vdW-DF2, so their agreement shows little. RPBE has no dispersion, so it binds large fragments too weakly, to the slab and to each other. A star marks what is adsorbed. Energies are electronic, with no zero-point energy unless they say so. PET-MAD ran with D3 dispersion. The slab is Al56Ni56, with its lowest 56 atoms held, in a cell of 1.64 nm² by 25 Å, with a dipole correction. Its k-mesh is 2×2 shifted for structures and 3×3 for energies, which are extrapolated from a Gaussian smearing of 0.2 eV. Each energy had a search for lower electronic states. rev-vdW-DF2's also tested for a magnet, and the other methods have spin only where it found one. In a bond or a structure the slab's atoms are marked (s) and the layer's (l), and z is from the slab's highest atom under the layer alone. Atoms count as bonded within 1.22 times the sum of their covalent radii plus 0.1 Å, and hollows of different stacking aren't told apart. Wavenumbers are with the slab held still, so by the reduced mass the stretch of a bond to one of its atoms is too low, by up to about half where that atom is much the lighter. The layer is held still too, so the stretch of a heavy atom's bond to one of its light atoms can be several times too low. The layer's copies are spectators, and whatever the equation names is added to them. Every structure has that same count, which stay whole on the slab but are arranged anew, and its energy is taken against the layer alone, as its own search arranged it, which needn't be the lowest way. What is added can squeeze the spectators into the rest of a small cell, which can cost more than on a wide face at this coverage. Only a metal atom that is added, bare or in a complex, may bond to spectators, and not if one of its ligands is their like. Any other bond to one counts as another species, and so as another step. Whether such a layer would form, or last at a process's temperature, isn't tested here.", "the_layer_alone_in_rev-vdW-DF2": {"copies_by_their_bonds": {"Cl to 2 Al and 1 Ni": 5, "Cl to 1 Al and 1 Ni": 4, "Cl to 1 Al and 2 Ni": 1}}, "known_errors": ["Against 9 binding energies of H, O and small molecules on Ru, Rh and Ir, derived from measurements, the mean absolute error was 0.33 eV (29% of the mean size) in rev-vdW-DF2, 0.49 (43%) in r²SCAN+rVV10, 0.33 (29%) in optB88-vdW and 0.29 (25%) in RPBE. In rev-vdW-DF2, all of them were too strong. RPBE's error is mostly that of NH₃ and two alkanes, which it binds too weakly or not at all. In rev-vdW-DF2, 7 differences between them of over 0.2 eV (0.61 on average) were 25% off, and 100% had the right sign. So rev-vdW-DF2 missed our pass mark (0.2 eV and 25%, with differences under 50% off and 85% right in sign). Trends between faces are barely tested. No measured case had a halogen, a precursor or a large ligand, or was on Mo or a compound.", "In all 26 whole reactions that were checked against tabulated enthalpies (of metal halides, carbonyls and RuO₄), all four methods put the way from the gaseous precursor to the film too far uphill, by a mean 1.6 to 1.9 eV a molecule (47% to 57% of the mean size). Their spread doesn't show this error, and how it's shared among the steps is unknown.", "That check is of clean faces. Among spectators only two values were checked, water's binding among O on Ru and CO's barrier to burning among O on Rh (with 0.44 of a layer, against the measured 0.5), and the mean absolute error was 0.18 eV (20% of the mean size) in rev-vdW-DF2, 0.33 (37%) in r²SCAN+rVV10, 0.18 (21%) in optB88-vdW and 0.27 (30%) in RPBE. These are too few for a pass.", "A lower arrangement may exist. A fragment that is no step's reactant has seldom had such a start.", "Of 161 random states and tops on covered faces, a search twice as long from another seed found one lower by over 0.1 eV for 29 (18%), by 1.12 eV at most, and only a higher one for 25. It found one for 1 of the 2 that had none.", "In 14 random cases with no spin in the narrower cells, VASP's r²SCAN+rVV10 gave the saddles' heights over their two ends within 0.008 eV of this program's on average (1.0% of their mean size), and 0.04 eV at worst."], "search": "The learned potential PET-MAD relaxed 56 starts, and then 32 changes to the lowest. The starts brought the free molecule down onto the layer or into a hole in it, or took its poses from the clean face, so a lower form may lie behind a barrier. Another learned potential relaxed the lowest again. DFT relaxed 6 of the proposed structures.", "reaction": "Al(N(CH3)2)3(g) → Al(N(CH3)2)3*", "its_energy_eV": {"covered": {"rev-vdW-DF2": -2.4, "r²SCAN+rVV10": -2.57, "optB88-vdW": -2.57, "RPBE": 0.35, "range": "2.92 eV, 148% of their mean size (0.17 eV without RPBE)", "signs": "differ, but only by RPBE's"}, "clean": {"rev-vdW-DF2": -2.57, "r²SCAN+rVV10": -2.76, "optB88-vdW": -2.69, "RPBE": -0.75}}, "rise_from_the_clean_face_eV": {"rev-vdW-DF2": 0.17, "r²SCAN+rVV10": 0.19, "optB88-vdW": 0.13, "RPBE": 1.1, "range": "0.97 eV, 244% of their mean size (0.06 eV without RPBE)", "signs": "agree"}, "entrance": "PET-MAD pressed the molecule through the layer onto the slab and lifted it off in several ways, and DFT relaxed only the highest point of the lowest one or two, with the height of its centre held and springs that keep its bonds from stretching far, which can raise it. A point whose layer then moved by over 0.8 Å is passed over, so the easiest way in may be lower. It lay 4.2 Å from the slab, and at -0.21 eV against the free molecule in rev-vdW-DF2. So no clear barrier over the gas was seen, but the potential may hide one further in. The layer moved by up to 0.5 Å in that relaxation, so a point further in may lie higher.", "in_rev-vdW-DF2": {"bonded": "Al to 2 Al and 1 Ni; N to 1 Al (×2)", "bonded_on_the_clean_face": "Al to 2 Al and 1 Ni; N to 1 Al (×2)", "bonds_to_the_slab_Å": {"Al1–Ni(s)": [2.41], "Al1–Al(s)": [2.86, 2.86], "N6–Al(s)": [2.04], "N15–Al(s)": [2.04]}, "own_bonds_Å": {"Al1–N6": 2.0, "C2–N6": 1.48, "N6–C7": 1.49, "Al1–N15": 1.99, "C11–N15": 1.48, "N15–C16": 1.48, "Al1–N24": 1.82, "C20–N24": 1.45, "N24–C25": 1.44}, "bader_charge_e": -0.17, "bader_charges_e": {"Al1": 2.27, "C2": 0.29, "N6": -1.48, "C7": 0.29, "C11": 0.3, "N15": -1.48, "C16": 0.3, "C20": 0.35, "N24": -1.38, "C25": 0.36}, "work_function_eV": {"the_layer_alone": 5.05, "with_it": 4.37}, "to_the_nearest_spectators_Å": ["H8–Cl(l) 2.62", "H13–Cl(l) 2.63", "H14–Cl(l) 2.71"], "structure_Å": "Al1 0.00 0.00 2.17; C2 2.93 0.04 3.03; H3 3.14 0.93 2.43; H4 2.67 0.35 4.05; H5 3.85 -0.56 3.07; N6 1.83 -0.76 2.43; C7 1.73 -1.99 3.24; H8 2.68 -2.54 3.22; H9 0.92 -2.65 2.88; H10 1.51 -1.74 4.29; C11 1.11 2.65 3.02; H12 1.32 2.27 4.04; H13 0.92 3.74 3.10; H14 2.00 2.51 2.40; N15 -0.06 1.97 2.43; C16 -1.23 2.36 3.25; H17 -1.38 3.45 3.20; H18 -1.06 2.09 4.31; H19 -2.14 1.85 2.92; C20 -0.80 -0.52 4.82; H21 0.10 0.10 4.95; H22 -1.63 -0.01 5.35; H23 -0.61 -1.48 5.36; N24 -1.10 -0.75 3.42; C25 -2.27 -1.57 3.28; H26 -3.16 -1.11 3.74; H27 -2.50 -1.75 2.21; H28 -2.14 -2.57 3.75; Al(s) 2.02 -1.00 0.41; Al(s) -0.24 2.24 0.41; Ni(s) -0.28 -0.20 -0.21; Cl(l) 2.43 -4.67 1.72; Cl(l) 0.77 5.86 1.57; Cl(l) 3.96 4.28 1.81"}, "run_times": ["a search for a fragment's layers with the learned potential PET-MAD (134 atoms): 3,970 s on 16 vCPUs (Intel Xeon).", "anneals by molecular dynamics, and relaxations with a learned potential, and not DFT (122 atoms): 92 s on one shared H100.", "relaxations with a learned potential, and not DFT, 2 runs (122 to 150 atoms): 1 s each on one shared H100.", "rev-vdW-DF2 relaxation of a slab in our DFT code, 11 runs (122 to 150 atoms): 208 to 1,367 s each on 16 vCPUs (AMD EPYC, Intel Xeon).", "rev-vdW-DF2 single point on a slab in our DFT code, with a search for lower electronic states, 7 runs (122 to 150 atoms): 42 to 1,159 s each on 16 vCPUs (AMD EPYC, Intel Xeon).", "a search for a fragment's poses with the learned potential PET-MAD (140 atoms): 2,565 s on 16 vCPUs (AMD EPYC).", "a search for a fragment's poses among spectators with the learned potential PET-MAD (150 atoms): 1,152 s on 16 vCPUs (Intel Xeon).", "r²SCAN+rVV10 single point on a slab in our DFT code, with a search for lower electronic states, 4 runs (122 to 150 atoms): 254 to 390 s each on 16 vCPUs (AMD EPYC, Intel Xeon).", "optB88-vdW single point on a slab in our DFT code, with a search for lower electronic states, 4 runs (122 to 150 atoms): 98 to 344 s each on 16 vCPUs (AMD EPYC, Intel Xeon).", "RPBE single point on a slab in our DFT code, with a search for lower electronic states, 4 runs (122 to 150 atoms): 64 to 203 s each on 16 vCPUs (AMD EPYC, Intel Xeon).", "rev-vdW-DF2 force constants of an adsorbate by finite differences in our DFT code, 5 runs (150 atoms): 1,104 to 1,977 s each on 16 vCPUs (AMD EPYC, Intel Xeon).", "rev-vdW-DF2 relaxation with a molecule's height held in our DFT code, with the learned potential PET-MAD choosing the steps, 2 runs (150 atoms): 346 to 530 s each on 16 vCPUs (Intel Xeon)."]}